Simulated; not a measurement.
{"formula": "Ta4V3Rh", "space_group": "P4/mmm", "property": "orbital make-up of the electronic states", "method": {"name": "r²SCAN, with Löwdin's projections of the states", "program": "our DFT code", "known_error": "In our tests on 61 crystals, our DFT code and VASP agreed within 0.05 eV on a centre and 1 point on a share nine times in ten, but another choice of orbitals often changes a share by 10 to 60% of itself, and typically moves a centre by 0.1 eV, or by 0.3 for an early metal's d and 0.7 for a metal's p."}, "notes": ["Our DFT code projects the states on free atoms' orbitals, made orthogonal by Löwdin's method, and our own script averages over energy, so counts and shares are approximate.", "A shell's centre is the mean energy of the middle 80% of its filled states, over all its element's atoms, and its marks are the means around their 10% and 90% points. Its count includes its share of the bonds, so a formally empty shell has one too.", "Energies are from the Fermi level, and states are counted down to −12 eV, or −17 for Ta 5d and V 3d. A shell may have gaps between its marks, so its centre is a mean and needn't be a level. Weight in a distant band can pull a mark far out, and the centre too.", "Densities of states are of both spins, and are converged to about 5%, except beside narrow peaks and in dips. Those at the Fermi level are averaged over about 0.1 eV, so beside a steep edge they take in its tail.", "The rest of the states lies in shells that aren't named, such as most elements' outer s, or in no orbital, as between the atoms. Most metals' empty p shells aren't projected on, so their neighbours' counts and shares take in part of that weight.", "These states are calculated without spin–orbit coupling, which would split Ta 5d.", "The remaining notes are on the crystal's structure and ground state.", "r²SCAN can give a metal moments that are too large, or that the real one lacks, and can choose the wrong order."], "structure": {"cell": {"a": 4.449, "c": 6.321}, "sites": [["Ta", "4i", 0, 0.5, 0.2461], ["V", "1a", 0, 0, 0], ["V", "1b", 0, 0, 0.5], ["V", "1c", 0.5, 0.5, 0], ["Rh", "1d", 0.5, 0.5, 0.5]], "relaxed_in": "r²SCAN", "starting_structure": "a calculated one from the Alexandria database"}, "values": {"filled_shells": {"Ta 5d": {"electrons_per_atom": 4.0, "centre_eV": -2.1, "lower_mark_eV": -4.3, "upper_mark_eV": -0.5}, "V 3d": {"electrons_per_atom": 4.0, "centre_eV": -1.3, "lower_mark_eV": -3.4, "upper_mark_eV": -0.3}, "Rh 4d": {"electrons_per_atom": 8.1, "centre_eV": -3.69, "lower_mark_eV": -4.7, "upper_mark_eV": -1.6}}, "states_at_the_fermi_level_per_eV_per_atom": 0.91, "mean_states_per_eV_per_atom_in_ranges_from_the_fermi_level": {"−1.5 to 0 eV": 1.35, "−0.3 to 0 eV": 1.2, "0 to 0.3 eV": 0.68, "0 to 1.5 eV": 0.73}, "shares_at_the_fermi_level_percent": {"V 3d": 49, "Ta 5d": 33, "Rh 4d": 4, "the rest": 14}, "states_at_the_fermi_level_per_eV_per_atom_of_its_element": {"Ta 5d": 0.61, "V 3d": 1.19, "Rh 4d": 0.31}}, "ground_state": {"method": "r²SCAN", "program": "our DFT code", "energy_above_hull_meV_per_atom": 66, "magnetic_order": "antiferromagnetic"}, "notes_on_the_results": {"notes": ["Within 1.5 eV of the Fermi level the density of states, per eV and atom and averaged over about 0.1 eV, is highest (1.53) at −1.05 eV. It stays above half of that from −2.68 to +0.08 eV, which reaches beyond those 1.5 eV. Within 1.5 eV of the Fermi level it is lowest (0.58) at +0.25 eV."]}, "run_times": {"this_property": ["Our DFT code, r²SCAN single point with density of states (16 atoms, 192 k-points, 1,350-point k-mesh for the density of states, spin-polarised): 50 s on 16 vCPUs (AMD EPYC)."]}}